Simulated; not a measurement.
{"formula": "Ba4GeSi", "space_group": "R-3m", "property": "relaxed structure and formation energy", "method": {"name": "r²SCAN", "program": "dft", "known_error": "On alloys and other crystals with few anions or none in our tests, it missed measured formation enthalpies by 0.05 eV per atom and volumes by 1.5% on average. Its competing phases and elements may have used any of our builds. Put on one zero, their energies agreed within 0.13 meV per atom in nine of ten, but about one magnetic run in fifty ended in another state."}, "notes": ["A learned potential took the relaxation's first steps, and DFT finished it. No distortion of lower symmetry was looked for, except any that an order of spins or orbitals brings, so the crystal may be unstable against one.", "The hull is built from a list of measured and predicted phases of these elements, in the same method. Most of those were relaxed by a learned potential and then loosely by DFT, which in a few left the potential's cell as it was.", "A label such as Ba1 counts that element's sites, in the structure's order.", "The formation energy is relative to bcc Ba, diamond Ge and diamond Si.", "Our list of phases has no other structure of this formula, so none was compared."], "caution": "Some of these results are doubtful; see the notes after them.", "values": {"formation_energy_eV_per_atom": -0.51, "energy_above_hull_meV_per_atom": 34, "cohesive_energy_eV_per_atom": 3.29, "band_gap_eV": 0.18, "gap_is_direct": true, "least_direct_gap_eV": 0.18, "density_g_per_cm3": 4.21, "volume_Å3_per_atom": 42.75, "magnetic_order": "none", "dimensions_of_bonding": 3, "is_polar": false, "nearest_neighbours_Å": {"Ba–Si": 3.46, "Ba–Ge": 3.47}, "neighbours": {"Ba1": "3 Si at 3.46 Å, 1 Ge at 3.47 Å and 6 Ba (3 at 3.99 and 3 at 4.00 Å)", "Ba2": "1 Si at 3.46 Å, 3 Ge at 3.47 Å and 6 Ba (3 at 4.00 and 3 at 4.01 Å)", "Ge": "8 Ba at 3.47 Å [cube]", "Si": "8 Ba at 3.46 Å [cube]"}, "lowest_mixture_of_other_formulas": [{"formula": "Ba2Ge", "space_group": "Pnma", "share_of_atoms": 0.5, "formation_energy_eV_per_atom": -0.64, "structure_is_from": "the Materials Project"}, {"formula": "Ba2Si", "space_group": "Pnma", "share_of_atoms": 0.5, "formation_energy_eV_per_atom": -0.448, "structure_is_from": "the Materials Project"}], "energy_above_that_mixture_meV_per_atom": 34}, "structure": {"cell": {"a": 5.66, "c": 27.731}, "sites": [["Ba", "6c", 0, 0, 0.1253], ["Ba", "6c", 0, 0, 0.3753], ["Ge", "3a", 0, 0, 0], ["Si", "3b", 0, 0, 0.5]], "relaxed_in": "r²SCAN", "before_relaxation": {"source": "a guess, made by putting other elements into another crystal's structure, and relaxing or resizing it with learned potentials", "space_group": "R-3m", "cell": {"a": 5.647, "c": 27.671}, "sites": [["Ba", "6c", 0, 0, 0.1251], ["Ba", "6c", 0, 0, 0.3752], ["Ge", "3a", 0, 0, 0], ["Si", "3b", 0, 0, 0.5]]}}, "notes_on_the_results": {"notes": ["With a gap as narrow as this crystal's, r²SCAN can put the wrong valley lowest, as it does in Ge.", "The relaxed crystal is itself among the listed phases, one built by analogy with a form of Mg₄GeSi.", "No moments survive from a start with parallel spins.", "The band gap is direct, at the zone-boundary point k = (0, 0.5, 1). Here k is in the reciprocal axes of the conventional cell.", "In r²SCAN, a gap as narrow as this crystal's is often half the real one, or less."]}, "run_times": {"relaxation_and_ground_state": ["The learned potential PET-MAD, first guess at the structure, which DFT may not use (6 atoms): 10 s on 4 vCPUs (AMD EPYC).", "r²SCAN single point, 3 runs (6 atoms): from 4 s (49 k-points, light settings) to 18 s (49 k-points, spin-polarised, light settings) on 4 vCPUs (Intel Xeon), summing to 38 s.", "r²SCAN relaxation, 2 runs (6 atoms): 9 s (196 k-points, 2 steps) and 42 s (108 k-points, 5 steps) on 4 vCPUs (Intel Xeon).", "r²SCAN single point with band energies, 2 runs (6 atoms, 108 k-points): 5 s (bands at 5 k-points) and 13 s (bands at 70 k-points) on 4 vCPUs (Intel Xeon).", "Together these used 7.8 vCPU-minutes."]}}